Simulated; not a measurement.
{"formula": "Nb6VPd", "space_group": "I4/mmm", "property": "orbital make-up of the electronic states", "method": {"name": "r²SCAN, with Löwdin's projections of the states", "program": "our DFT code", "known_error": "In our tests on 61 crystals, our DFT code and VASP agreed within 0.05 eV on a centre and 1 point on a share nine times in ten, but another choice of orbitals often changes a share by 10 to 60% of itself, and typically moves a centre by 0.1 eV, or by 0.3 for an early metal's d and 0.7 for a metal's p."}, "notes": ["Our DFT code projects the states on free atoms' orbitals, made orthogonal by Löwdin's method, and our own script averages over energy, so counts and shares are approximate.", "A shell's centre is the mean energy of the middle 80% of its filled states, over all its element's atoms, and its marks are the means around their 10% and 90% points. Its count includes its share of the bonds, so a formally empty shell has one too.", "Energies are from the Fermi level, and states are counted down to −12 eV, or −17 for Nb 4d and V 3d. A shell may have gaps between its marks, so its centre is a mean and needn't be a level. Weight in a distant band can pull a mark far out, and the centre too.", "Densities of states are of both spins, and are converged to about 5%, except beside narrow peaks and in dips. Those at the Fermi level are averaged over about 0.1 eV, so beside a steep edge they take in its tail.", "The rest of the states lies in shells that aren't named, such as most elements' outer s, or in no orbital, as between the atoms. Most metals' empty p shells aren't projected on, so their neighbours' counts and shares take in part of that weight.", "The remaining notes are on the crystal's structure and ground state.", "r²SCAN can give a metal moments that are too large, or that the real one lacks, and can choose the wrong order."], "values": {"filled_shells": {"Nb 4d": {"electrons_per_atom": 4.2, "centre_eV": -1.96, "lower_mark_eV": -4.0, "upper_mark_eV": -0.5}, "V 3d": {"electrons_per_atom": 3.9, "centre_eV": -1.32, "lower_mark_eV": -3.2, "upper_mark_eV": -0.3}, "Pd 4d": {"electrons_per_atom": 9.1, "centre_eV": -4.14, "lower_mark_eV": -4.7, "upper_mark_eV": -2.1}}, "states_at_the_fermi_level_per_eV_per_atom": 0.87, "mean_states_per_eV_per_atom_in_ranges_from_the_fermi_level": {"−1.5 to 0 eV": 1.21, "−0.3 to 0 eV": 0.83, "0 to 0.3 eV": 0.97, "0 to 1.5 eV": 0.83}, "shares_at_the_fermi_level_percent": {"Nb 4d": 65, "V 3d": 17, "Pd 4d": 5, "the rest": 13}, "states_at_the_fermi_level_per_eV_per_atom_of_its_element": {"Nb 4d": 0.76, "V 3d": 1.19, "Pd 4d": 0.33}}, "structure": {"cell": {"a": 4.624, "c": 12.833}, "sites": [["Nb", "4e", 0, 0, 0.2447], ["Nb", "8g", 0, 0.5, 0.124], ["V", "2a", 0, 0, 0], ["Pd", "2b", 0, 0, 0.5]], "relaxed_in": "r²SCAN", "starting_structure": "a calculated one from the Alexandria database"}, "ground_state": {"method": "r²SCAN", "program": "our DFT code", "energy_above_hull_meV_per_atom": 76, "magnetic_order": "antiferromagnetic"}, "notes_on_the_results": {"notes": ["Within 1.5 eV of the Fermi level the density of states, per eV and atom and averaged over about 0.1 eV, is highest (1.53) at −0.95 eV. It stays above half of that from −2.23 to +0.78 eV, which reaches beyond those 1.5 eV. Within 1.5 eV of the Fermi level it is lowest (0.37) at +1.00 eV."]}, "run_times": {"this_property": ["Our DFT code, r²SCAN single point with density of states (16 atoms, 6×6×6 k-mesh, 1,210-point k-mesh for the density of states, spin-polarised): 74 s on 16 vCPUs (AMD EPYC)."]}}